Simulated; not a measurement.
{"title": "On bare monoclinic HfO₂(-111), one Hf atom takes 1 CF₃COO", "sort": "removal by an acid", "process": "A model of a step in thermal atomic layer etching. Materials and reagents are varied systematically, so this pair needn't be a known or workable etch.", "surface": "bare monoclinic HfO₂(-111). The reacting atom is one of the top Hf atoms, chosen for its low coordination. It starts with 6 O as neighbours.", "notation": "Each energy is that of its equation's right side less the left, so it's negative where energy is released. What isn't in square brackets is a gas.", "series": [{"series": "On oxides, a metal atom takes 1 CF₃COO", "what_changes": "the surface", "here": "bare monoclinic HfO₂(-111)"}, {"series": "On bare monoclinic HfO₂(-111), one Hf atom takes 1 of an anionic ligand", "what_changes": "the ligand", "here": "CF₃COO"}, {"series": "On bare monoclinic HfO₂(-111), one Hf atom takes one CF₃COO after another", "what_changes": "their number", "here": 1}], "method": {"slab": "The slab was cut from the bulk crystal, with 3 trilayers, of which the lowest is held. Its back is bare and relaxed. For this record DFT relaxed all but the 36 held atoms of the slab's 108 (Hf₃₆O₇₂), in a periodic cell of 11.87 by 12.09 Å at 114° (1.31 nm²) that is 27.5 Å high.", "dft": "Plane-wave PAW DFT in our DFT code, with a cutoff of 570 eV (around which the plane waves fade out), the Γ point alone, Gaussian smearing of 0.02 eV and a dipole correction. Each gas is one molecule in a box, at the same cutoff. Structures were converged on r²SCAN+rVV10's own forces, to 0.03 eV/Å unless a doubt says otherwise, by our optimiser, in which a learned potential only chooses the next point. Each energy is then a single point with a search for lower electronic states, magnetic ones included. The values in HSE06-D3(BJ), rev-vdW-DF2, RPBE and ωB97M-V are such single points on r²SCAN+rVV10's structures, and not those methods' own minima or saddles. RPBE has no dispersion term, so can put a state that dispersion binds, as it does a large adsorbed molecule, far too high.", "search": "Each changed surface was searched with the potential PET-MAD-S 1.6, learned from r²SCAN without spin, with D3(BJ) added, in 432 relaxations from random starts, short hot dynamics, ligands placed anew, hops of anions and hops of protons. Only forms in which every ligand is whole and bonded to the reacting atom, and no other metal atom has moved by over 1.6 Å, were counted. Those counts include a deeper search, from new starts and with more moves of anions, for the surface with 1 CF₃COO on its Hf atom and 1 H on its O atoms. Molecules' shapes and spins were searched with the learned potential OrbMol-v2. DFT relaxed the lowest one or few of each, and its own lowest is given. A lower form may exist."}, "known_errors": ["This sort missed our check against whether acetylacetone etches oxide powders continuously, a little or not at all, which tests only an order. Over 9 cases, the energy of an atom's whole removal from one flat face in r²SCAN+rVV10 put 7 of 20 like pairs (35%) in the measured order, where the mark was 75% and chance gives 50%. So these energies alone don't tell which oxides an acid etches. No other acid was tested. Split afterwards, 4 of 6 pairs of one valence were right, but only 3 of the other 14. The likely reason is that these energies lack the entropy of the gas that is used up, and so favour a metal that takes more ligands.", "A search with twice the effort and another seed led DFT to a form of one of the changed surfaces over 0.1 eV lower in 11 of 46 repeated cases (by up to 1.33 eV). Those repeats were made without any deeper search. On halides, slabs with 1.5 to 2.1 times the atoms changed 12 cases' energies by 0.076 eV on average (2.1% of their mean size), and by at most 0.22. VASP, on the same structures and where it found the same total moments, changed 26 cases' energies by 0.035 eV on average (1.3% of their mean size), and by at most 0.18. A finer k-mesh changed 24 cases' energies by 0.007 eV on average (0.2% of their mean size), and by at most 0.08.", "With two or more ligands on the atom, one search alone can miss a far lower form. ", "Molecules and crystals passed our check of the changes between like cases, against measured or tabulated enthalpies, which include the vibrations that these energies lack. r²SCAN+rVV10's mean errors, with their shares of the enthalpies' mean size, were 0.17 eV (5%) for 19 sublimations of halides, 0.10 eV (9%) for 13 gaseous dimers and adducts, 0.31 eV (33%) for 9 gas reactions that each exchange two to four F for Cl (half of it from InF₃ alone) and 0.33 eV (35%) for 4 reactions that form gaseous acetylacetonates. In the first two groups its values mostly lie above the enthalpies. On r²SCAN+rVV10's structures the four shares were 4, 8, 50 and 52% in HSE06-D3(BJ); 11, 10, 39 and 46% in rev-vdW-DF2; 43, 42, 41 and 53% in RPBE; 4, 5, 35 and 24% in ωB97M-V.", "Energies are electronic ones, extrapolated to no smearing, with no zero-point, thermal or entropy terms and no spin–orbit coupling. They hold for this slab and coverage, and the slab's size wasn't varied for this case.", "These are differences between minima. No barrier was calculated, nor any decomposition of the ligands, and each gas is the one written molecule, though some would condense or form larger ones."], "values": [{"quantity": "energy to take up the last ligand from its acid", "definition": "[the starting surface] + CF₃COOH → [the surface with 1 CF₃COO on its Hf atom and 1 H on its O atoms]", "eV": {"r²SCAN+rVV10": -3.07, "HSE06-D3(BJ)": -2.98, "rev-vdW-DF2": -2.66, "RPBE": -1.67, "ωB97M-V": -3.15}, "agreement": "The 4 methods with dispersion agree on the sign, and span 0.49 eV, or 16% of r²SCAN+rVV10's value. RPBE, without dispersion, has the same sign as r²SCAN+rVV10."}], "states": {"about": "All of these are r²SCAN+rVV10's, unless a key names another method. An atom's number is its place in the cell, and a bonded neighbour is any atom within about 1.3 times the sum of the covalent radii. A slab's gap and edges are those of the whole thin slab at its k-points, surface states and underside included, so they aren't the material's own. The dipole is the whole cell's, and is positive where its positive end is on top. Numbers differ from state to state. Positions are those of the reacting atom, its ligands and their bonded neighbours, or of the atoms around a vacancy, with the vacuum along +z.", "each": [{"state": "the starting surface", "formula": "Hf₃₆O₇₂", "bonded_neighbours_Å": {"Hf99": "O106 1.97, O75 1.99, O96 2.11, O78 2.24, O102 2.26, O105 2.26"}, "bonds_that_tie_it_to_the_surface_Å": {"Hf99": [1.97, 1.99, 2.11, 2.24, 2.26, 2.26]}, "bader_charges_e": {"Hf99": 2.69}, "gap_eV": {"r²SCAN+rVV10": 4.56, "HSE06-D3(BJ)": 5.67}, "band_edges_from_the_vacuum_eV": {"r²SCAN+rVV10": {"highest_filled": -6.86, "lowest_empty": -2.3}, "HSE06-D3(BJ)": {"highest_filled": -7.54, "lowest_empty": -1.87}}, "dipole_e_Å": 0.0, "positions_Å": "O75 -0.26 2.71 12.28; O78 -3.05 3.57 12.62; O96 0.09 5.15 13.83; Hf99 -1.19 3.47 13.87; O102 -2.40 1.60 14.22; O105 -2.34 5.36 14.33; O106 0.33 2.60 14.77"}, {"state": "the surface with 1 CF₃COO on its Hf atom and 1 H on its O atoms", "formula": "Hf₃₆C₂HO₇₄F₃", "other_starts_relaxed_by_dft_lie_higher_by_eV": [0.17, 0.23], "bonded_neighbours_Å": {"Hf99": "O75 2.07, O96 2.10, O78 2.13, O106 2.17, O105 2.20, O115 2.21, O102 2.25", "H116": "O106 0.96"}, "bonds_that_tie_it_to_the_surface_Å": {"Hf99": [2.07, 2.1, 2.13, 2.17, 2.2, 2.25]}, "ligands'_bonds_to_metal_atoms_Å": ["CF₃COO: O109–Hf89 2.20, O115–Hf99 2.21"], "rise_from_its_starting_place_Å": 0.04, "bader_charges_e": {"Hf99": 2.77, "O109": -1.28, "O115": -1.25, "sum over the ligands": -0.78}, "gap_eV": {"r²SCAN+rVV10": 4.38, "HSE06-D3(BJ)": 5.55}, "band_edges_from_the_vacuum_eV": {"r²SCAN+rVV10": {"highest_filled": -6.95, "lowest_empty": -2.58}, "HSE06-D3(BJ)": {"highest_filled": -7.65, "lowest_empty": -2.1}}, "dipole_e_Å": -0.07, "positions_Å": "O75 -0.22 2.68 12.35; O78 -3.01 3.56 12.67; Hf89 -4.24 2.02 13.45; O96 0.09 5.12 13.83; Hf99 -1.28 3.53 13.91; O102 -2.23 1.50 14.06; O105 -2.34 5.42 14.26; O106 0.47 2.63 14.83; O109 -4.09 2.79 15.50; C110 -3.15 3.05 16.29; C111 -3.46 2.94 17.80; F112 -2.91 3.95 18.48; F113 -4.77 2.93 18.04; F114 -2.94 1.79 18.26; O115 -1.97 3.36 16.01; H116 0.41 2.23 15.70"}, {"state": "CF₃COOH", "formula": "C₂HO₂F₃", "bonded_neighbours_Å": {"H1": "O2 0.97"}, "bader_charges_e": {"H1": 0.61, "O8": -1.18}}]}, "run_times": ["r²SCAN+rVV10 relaxation in our DFT code, with the learned potential PET-MAD choosing the steps, 4 runs (108 to 116 atoms): 40 to 223 s each on 16 vCPUs (AMD EPYC, Intel Xeon).", "r²SCAN+rVV10 single point in our DFT code, with a search for lower electronic states, 4 runs (108 to 116 atoms): 88 to 364 s each on 16 vCPUs (AMD EPYC, Intel Xeon).", "search for low forms with the learned potential PET-MAD and D3(BJ), 3 runs (111 to 116 atoms): 1,175 to 3,240 s each on 16 vCPUs (AMD EPYC, Intel Xeon).", "search for low forms with the learned potential PET-MAD and D3(BJ), 2 runs (108 to 111 atoms): 1,807 to 2,414 s each on 32 vCPUs (AMD EPYC).", "rev-vdW-DF2 single point in our DFT code, with a search for lower electronic states, 2 runs (108 to 116 atoms): 42 to 160 s each on 16 vCPUs (AMD EPYC, Intel Xeon).", "RPBE single point in our DFT code, with a search for lower electronic states, 2 runs (108 to 116 atoms): 43 to 61 s each on 16 vCPUs (AMD EPYC).", "HSE06-D3(BJ) single point in our DFT code, with a search for lower electronic states (108 atoms): 19 s on one H200.", "ωB97M-V single point in our DFT code, with a search for lower electronic states (108 atoms): 45 s on one H200.", "HSE06-D3(BJ) single point in our DFT code, with a search for lower electronic states (116 atoms): 1,295 s on 16 vCPUs (Intel Xeon).", "ωB97M-V single point in our DFT code, with a search for lower electronic states (116 atoms): 4,073 s on 16 vCPUs (Intel Xeon).", "search for a molecule's low forms with the learned potential OrbMol-v2 (8 atoms): 22 s on 8 vCPUs (AMD EPYC).", "r²SCAN+rVV10 relaxation of a molecule in our DFT code, with the learned potential OrbMol-v2 choosing the steps (8 atoms): 20 s on 16 vCPUs (AMD EPYC).", "r²SCAN+rVV10 single point of a molecule in our DFT code, with a search for lower electronic states (8 atoms): 38 s on 8 vCPUs (AMD EPYC).", "rev-vdW-DF2 single point of a molecule in our DFT code, with a search for lower electronic states (8 atoms): 27 s on 8 vCPUs (AMD EPYC).", "RPBE single point of a molecule in our DFT code, with a search for lower electronic states (8 atoms): 14 s on 8 vCPUs (AMD EPYC).", "HSE06-D3(BJ) single point of a molecule in our DFT code, with a search for lower electronic states (8 atoms): 15 s on one H200.", "ωB97M-V single point of a molecule in our DFT code, with a search for lower electronic states (8 atoms): 19 s on one H200."]}